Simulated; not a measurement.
{"formula": "AgCrO2F2", "space_group": "P2_1/m", "property": "electric field gradients and quadrupole couplings", "method": {"name": "r²SCAN+U (U = 1 eV on Cr)", "program": "dft", "known_error": "In our tests on 74 crystals, none a known magnet or with a U, 83 quadrupole couplings lay typically 10% from the measured ones, but small ones can be far off, and in four salts with nearly degenerate d orbitals Fe's Mössbauer splittings were mostly 1.6 to 3 times too large."}, "notes": ["The gradients are for atoms at rest. Vzz is the tensor's principal value of largest size. A coupling is the size of eQVzz/h, for the isotope's tabulated quadrupole moment Q (Stone, IAEA, INDC(NDS)-0833, 2021). A site's number counts its element's sites in the structure's order.", "The gradients are those of the magnetic state, whose order, uneven filling of the orbitals or slight distortion can give a site a gradient or an asymmetry that the structure's symmetry forbids. Where it makes a site's atoms differ, the largest is given. An NQR line leaves out the hyperfine field of that order, which would split it.", "The remaining notes are on the crystal's structure and ground state.", "r²SCAN+U can choose the wrong magnetic order, or give one to a crystal that really has none."], "caution": "Some of these results are doubtful; see the notes after them.", "values": {"sites": {"Ag": {"Vzz_1e21_V_per_m2": 4.25, "asymmetry": 0.24}, "Cr": {"Vzz_1e21_V_per_m2": -3.61, "asymmetry": 0.23, "isotope": "53Cr", "quadrupole_coupling_size_MHz": 13.1, "highest_NQR_line_MHz": 6.61}, "O1": {"Vzz_1e21_V_per_m2": 4.19, "asymmetry": 1.0, "isotope": "17O", "quadrupole_coupling_size_MHz": 2.59, "highest_NQR_line_MHz": 0.686}, "O2": {"Vzz_1e21_V_per_m2": 7.67, "asymmetry": 0.72, "Vzz_axis": "along b", "isotope": "17O", "quadrupole_coupling_size_MHz": 4.75, "highest_NQR_line_MHz": 1.32}, "F1": {"Vzz_1e21_V_per_m2": 9.23, "asymmetry": 0.26}, "F2": {"Vzz_1e21_V_per_m2": 11.4, "asymmetry": 0.37}}}, "structure": {"cell": {"a": 6.669, "b": 3.581, "c": 6.906, "beta": 115.11}, "sites": [["Ag", "2e", 0.1673, 0.25, 0.2524], ["Cr", "2e", 0.3581, 0.25, 0.8021], ["O", "2e", 0.1726, 0.25, 0.5607], ["O", "2e", 0.5861, 0.25, 0.1242], ["F", "2e", 0.1251, 0.25, 0.9021], ["F", "2e", 0.5939, 0.25, 0.7197]], "relaxed_in": "r²SCAN+U (U = 1 eV on Cr)", "starting_structure": "a calculated one from the Open Quantum Materials Database"}, "ground_state": {"method": "r²SCAN+U", "program": "dft", "energy_above_hull_meV_per_atom": 95, "magnetic_order": "antiferromagnetic"}, "notes_on_the_results": {"notes": ["By Löwdin's projections, O1's p orbital along the axis of Vzz holds 1.46 electrons, and the two across it 1.54 each on average; O2's p orbital along the axis of Vzz holds 1.51 electrons, and the two across it 1.71 each on average. These counts move charge from anions to cations, so they compare only between sites with like neighbours, and to about 0.03 electron. In our tests an imbalance of under 0.2 electron followed the gradient poorly.", "Where the asymmetry is near 1, Vzz's sign and axis say little.", "The remaining notes are on the crystal's structure and ground state.", "In its magnetic order, a distortion shifts atoms by up to 0.01 Å, which is averaged out in the structure that is given.", "The electrons with a U may settle in several states, and this is the lowest that a search found in this cell.", "In our tests on oxides of tetravalent or pentavalent Cr, so narrow a gap in r²SCAN with a U was typically a quarter of HSE06's. So it may be several times too narrow, though the only one that we could set against measurement was too wide."]}, "run_times": {"this_property": ["r²SCAN+U single point with electric field gradients (24 atoms, 128 k-points, spin-polarised): 32 s on 16 vCPUs (AMD EPYC).", "r²SCAN+U single point (24 atoms, 128 k-points, spin-polarised): 48 s on 16 vCPUs (AMD EPYC).", "Together these used 21 vCPU-minutes."]}}